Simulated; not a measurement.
{"material": "amorphous Y₀.₇Si₀.₃O₁.₆₅ on monolayer MoS₂", "family": "amorphous insulators on monolayer channels", "design": {"channel": "MoS2", "host": "Y", "guest": "Si", "share": 0.3, "nitrogen": 0}, "what": "one periodic stack of amorphous Y₀.₇Si₀.₃O₁.₆₅ and monolayer MoS₂, with two interfaces", "formula": "Mo12Y30H8O75S24Si13", "method": "A stack is periodic, with one perfect trigonal prismatic sheet of 12 formula units between the two faces of a film of the insulator. The film was melted and quenched alone by the learned potential PET-MAD, with every mass set to 25 u, and four hydrogens on each face, which extra anions balance (two H₂O in an oxide). Restraints kept it within 21 Å, the anions apart, and each hydrogen on an anion near its face. That potential, with D3's dispersion, laid the sheet on the film and set the stack's height. Then r²SCAN+rVV10 relaxed its atoms for up to about eight steps at Γ, and r²SCAN at one other k-point lined up the sheet and the film's middle by the potentials at their atoms. The insulator's edges are medians over 6 cells of the glass alone, which PET-MAD quenched and r²SCAN relaxed. They are from PBE0 with 1/ε∞ of exact exchange, in one snapshot of PET-MAD's zero-point and 300 K vibrations. The sheet is cut from the 2H crystal, as r²SCAN+rVV10 relaxes that. Its edges are the free sheet's in HSE06, each moved as spin–orbit coupling moves r²SCAN's. The code is our DFT code, but for the crystal, the spin–orbit shifts and the glass's ε∞, which are VASP's.", "check_against_measurements": {"summary": "This method failed its check, against 20 barriers for holes by photoemission on MoS₂ and WS₂ of one or more layers. A change of insulator was 1.31 eV off (root mean square), where 0.5 was allowed and predicting no change gives 1.28. The values were 1.0 eV off, and the worst, one each of TiO₂ and ZnO, 2.5 eV. Three changes of channel on silica were 0.95 eV off, against 0.57. Six conduction edges by internal photoemission were from 0.4 eV too low to 1.4 eV too high. These figures are from before hydrogen was tethered to the anions in the melt. The channel's gap, which the barrier for electrons subtracts, is unchecked, as are the density, the permittivity and the bonds.", "properties": {}}, "caveats": ["The barriers rest on the dipoles of the film's faces, which the potential and the assumed amount of hydrogen set, and the standard errors leave that out. The potential feels no long-range field, and nothing keeps a film unpolarised. So a stack's barriers are for the film's middle, between faces whose own can differ by 2 eV. An insulator that is grown on a sheet may meet it quite differently, and its screening of the sheet's gap isn't included.", "A stack has a gap if r²SCAN gives it over 0.3 eV at its one k-point. The others are averaged in, and the mean is unsound if they are the majority.", "By our own rule, a cell is partly crystallised if its cations' strongest Bragg peak is over half a perfect crystal's. Glassy ones have 0.15 to 0.4 of it, and some lie between.", "The hybrid's gaps of these glasses can miss those of real films by about 2 eV either way. Silica's is 9.9 eV against a measured 8.9 (Afanas'ev and Stesmans, 2000).", "The quick quench leaves defects in some films, such as molecules of water, or silicon with under four anions."], "this_stack": {"electron_barrier_ev": 3.356, "hole_barrier_ev": 1.107, "r2scan_gap_at_one_k_point_ev": 0.864}, "mean_of_all_stacks": {"electron_barrier_ev": 3.145, "hole_barrier_ev": 1.318, "percent_with_a_gap": 100.0}, "partly_crystallised": false, "strongest_bragg_peak_of_the_cations": 0.239, "closest_pair_across_without_hydrogen": {"atoms": "S–O", "angstrom": 2.89}, "hydrogens_on_no_anion": 0, "quench_ps": 14.7, "structure_from_learned_potential": {"lattice_angstrom": [[11.0, 0.0, 0.0], [-5.5, 9.526, 0.0], [0.0, 0.0, 25.307]], "sites_fractional": [["Mo", 0.1787, 0.6505, 0.059], ["S", 0.846, 0.3142, 0.9988], ["S", 0.8443, 0.3139, 0.1199], ["Mo", 0.3454, 0.9835, 0.0594], ["S", 0.0123, 0.6495, 0.9972], ["S", 0.0125, 0.6513, 0.1201], ["Mo", 0.1794, 0.1497, 0.0585], ["S", 0.8451, 0.8161, 0.998], ["S", 0.8472, 0.8184, 0.12], ["Mo", 0.344, 0.4829, 0.0594], ["S", 0.0122, 0.1503, 0.9973], ["S", 0.0132, 0.1491, 0.1202], ["Mo", 0.511, 0.8166, 0.059], ["S", 0.1781, 0.4832, 0.9981], ["S", 0.1783, 0.4843, 0.1208], ["Mo", 0.5123, 0.3173, 0.0596], ["S", 0.18, 0.9834, 0.9972], ["S", 0.1778, 0.9832, 0.1202], ["Mo", 0.6791, 0.6497, 0.0594], ["S", 0.3463, 0.3178, 0.9978], ["S", 0.3444, 0.3167, 0.1205], ["Mo", 0.8448, 0.9834, 0.0588], ["S", 0.5116, 0.6491, 0.9983], ["S", 0.5119, 0.6502, 0.1205], ["Mo", 0.6772, 0.148, 0.0593], ["S", 0.3452, 0.8176, 0.9976], ["S", 0.3453, 0.8173, 0.1206], ["Mo", 0.8465, 0.4832, 0.0589], ["S", 0.5119, 0.1506, 0.998], ["S", 0.5118, 0.1506, 0.1211], ["Mo", 0.0133, 0.8168, 0.0586], ["S", 0.6787, 0.4833, 0.998], ["S", 0.6816, 0.4849, 0.1202], ["Mo", 0.013, 0.3163, 0.0596], ["S", 0.6777, 0.9832, 0.9974], ["S", 0.6774, 0.9818, 0.1204], ["O", 0.9711, 0.928, 0.8766], ["O", 0.885, 0.1619, 0.6069], ["O", 0.3184, 0.5593, 0.5971], ["O", 0.2779, 0.7666, 0.565], ["O", 0.9465, 0.6286, 0.327], ["Si", 0.5424, 0.6934, 0.4961], ["Y", 0.6342, 0.3513, 0.3802], ["O", 0.1376, 0.5635, 0.7993], ["O", 0.1469, 0.3684, 0.7016], ["O", 0.667, 0.3334, 0.2939], ["O", 0.5093, 0.9503, 0.4423], ["O", 0.5769, 0.596, 0.5376], ["O", 0.2705, 0.7633, 0.3793], ["Si", 0.2449, 0.7258, 0.7911], ["O", 0.6659, 0.9357, 0.7909], ["Y", 0.1596, 0.2573, 0.3318], ["O", 0.7598, 0.1403, 0.8727], ["Y", 0.7954, 0.6698, 0.4888], ["Y", 0.438, 0.2208, 0.2799], ["Si", 0.4686, 0.3586, 0.6823], ["O", 0.5224, 0.0493, 0.5385], ["O", 0.6978, 0.5936, 0.3421], ["O", 0.8301, 0.0749, 0.2214], ["O", 0.2, 0.1618, 0.2468], ["O", 0.9761, 0.9471, 0.7715], ["Y", 0.8627, 0.0318, 0.8316], ["O", 0.0218, 0.0608, 0.6783], ["O", 0.7752, 0.8199, 0.6955], ["Y", 0.7683, 0.2095, 0.257], ["O", 0.2381, 0.9374, 0.4774], ["O", 0.8147, 0.7739, 0.2523], ["Y", 0.9789, 0.0204, 0.4197], ["O", 0.7603, 0.1346, 0.4976], ["Si", 0.5985, 0.0869, 0.4799], ["O", 0.2915, 0.8283, 0.8433], ["O", 0.4882, 0.0359, 0.7698], ["Si", 0.7343, 0.272, 0.8583], ["O", 0.9636, 0.3013, 0.3107], ["Si", 0.3912, 0.7261, 0.5858], ["O", 0.505, 0.5069, 0.6551], ["O", 0.6068, 0.2244, 0.4538], ["Si", 0.9392, 0.9106, 0.7084], ["O", 0.9581, 0.1994, 0.4065], ["O", 0.8777, 0.4389, 0.2246], ["O", 0.492, 0.795, 0.6394], ["O", 0.3758, 0.7401, 0.7544], ["O", 0.0282, 0.832, 0.6861], ["O", 0.3908, 0.3562, 0.3237], ["O", 0.6035, 0.0999, 0.6555], ["Y", 0.045, 0.372, 0.6215], ["O", 0.6799, 0.7728, 0.4599], ["Y", 0.4465, 0.5413, 0.3783], ["Y", 0.531, 0.9743, 0.8461], ["O", 0.2316, 0.4688, 0.3575], ["Y", 0.382, 0.0739, 0.5906], ["O", 0.4954, 0.4016, 0.4269], ["Y", 0.0928, 0.5498, 0.3641], ["O", 0.3757, 0.2454, 0.6377], ["Si", 0.7991, 0.4692, 0.5783], ["O", 0.152, 0.2837, 0.5744], ["O", 0.269, 0.1562, 0.8258], ["O", 0.513, 0.7913, 0.539], ["Y", 0.3652, 0.1741, 0.4439], ["Y", 0.145, 0.9428, 0.8254], ["Y", 0.1597, 0.2002, 0.7458], ["O", 0.9488, 0.4725, 0.5735], ["O", 0.7829, 0.3342, 0.7998], ["O", 0.1629, 0.7951, 0.7583], ["Y", 0.6894, 0.7018, 0.6229], ["Si", 0.8538, 0.6505, 0.3708], ["Y", 0.5593, 0.9339, 0.7184], ["O", 0.7919, 0.8868, 0.5778], ["O", 0.8924, 0.803, 0.3928], ["O", 0.8459, 0.3345, 0.6845], ["Si", 0.8668, 0.2229, 0.3629], ["O", 0.8428, 0.3457, 0.3884], ["Y", 0.7672, 0.5466, 0.2581], ["Y", 0.4792, 0.9371, 0.3542], ["O", 0.8232, 0.5535, 0.4231], ["Y", 0.0124, 0.0639, 0.5881], ["O", 0.2845, 0.8978, 0.6598], ["Y", 0.8788, 0.3871, 0.474], ["O", 0.1489, 0.9468, 0.5786], ["O", 0.0132, 0.9706, 0.5005], ["O", 0.3994, 0.6171, 0.4625], ["O", 0.3965, 0.3516, 0.7386], ["O", 0.5615, 0.1925, 0.8612], ["O", 0.7224, 0.0899, 0.341], ["Y", 0.0824, 0.7142, 0.6115], ["Y", 0.282, 0.7512, 0.4641], ["Y", 0.3738, 0.3849, 0.5674], ["O", 0.5909, 0.8045, 0.8847], ["O", 0.7496, 0.4628, 0.5188], ["Y", 0.6909, 0.0183, 0.5778], ["O", 0.8033, 0.4034, 0.9004], ["Si", 0.1946, 0.9024, 0.7079], ["O", 0.5114, 0.0444, 0.261], ["O", 0.3634, 0.2069, 0.5305], ["Y", 0.467, 0.2151, 0.7858], ["O", 0.1353, 0.5906, 0.6645], ["O", 0.5469, 0.4192, 0.2252], ["Si", 0.6877, 0.2688, 0.6652], ["Y", 0.9612, 0.996, 0.2349], ["Si", 0.1084, 0.9004, 0.5159], ["O", 0.0076, 0.7322, 0.521], ["O", 0.8271, 0.6108, 0.6092], ["O", 0.1861, 0.1512, 0.4011], ["O", 0.4485, 0.1336, 0.3607], ["O", 0.9589, 0.0258, 0.3206], ["O", 0.5924, 0.32, 0.7016], ["O", 0.0845, 0.5486, 0.4498], ["Y", 0.9773, 0.3854, 0.7572], ["Y", 0.3148, 0.5783, 0.6897], ["O", 0.6766, 0.3288, 0.6072], ["O", 0.9993, 0.2173, 0.7913], ["Y", 0.748, 0.8295, 0.3249], ["O", 0.2508, 0.0514, 0.7356], ["O", 0.5383, 0.7659, 0.3415], ["H", 0.2336, 0.229, 0.2182], ["H", 0.4966, 0.4656, 0.2146], ["H", 0.9637, 0.4785, 0.205], ["H", 0.4782, 0.9784, 0.2322], ["H", 0.9621, 0.9113, 0.914], ["H", 0.8791, 0.4874, 0.8853], ["H", 0.5645, 0.7488, 0.917], ["H", 0.5809, 0.7432, 0.8556]]}, "structure_after_r2scan": {"lattice_angstrom": [[11.0, 0.0, 0.0], [-5.5, 9.526, 0.0], [0.0, 0.0, 25.307]], "sites_fractional": [["Mo", 0.1877, 0.607, 0.0545], ["S", 0.8538, 0.2718, 0.994], ["S", 0.8536, 0.2743, 0.1171], ["Mo", 0.3543, 0.9404, 0.0549], ["S", 0.0206, 0.6065, 0.9927], ["S", 0.0214, 0.6071, 0.1159], ["Mo", 0.1879, 0.1069, 0.0545], ["S", 0.8537, 0.7734, 0.9936], ["S", 0.8545, 0.7724, 0.1165], ["Mo", 0.3533, 0.4395, 0.0545], ["S", 0.0198, 0.1075, 0.9937], ["S", 0.0214, 0.1069, 0.1166], ["Mo", 0.5211, 0.7741, 0.0545], ["S", 0.1861, 0.4393, 0.9931], ["S", 0.188, 0.4412, 0.1168], ["Mo", 0.5205, 0.2739, 0.0549], ["S", 0.1883, 0.9408, 0.9926], ["S", 0.1874, 0.9403, 0.1165], ["Mo", 0.6868, 0.606, 0.0547], ["S", 0.3542, 0.2734, 0.9927], ["S", 0.3535, 0.2734, 0.1165], ["Mo", 0.8529, 0.9396, 0.0553], ["S", 0.5205, 0.6068, 0.9928], ["S", 0.5202, 0.6067, 0.1162], ["Mo", 0.688, 0.1065, 0.0557], ["S", 0.3544, 0.7743, 0.9928], ["S", 0.3543, 0.7737, 0.1164], ["Mo", 0.8534, 0.4397, 0.0544], ["S", 0.5218, 0.1068, 0.9936], ["S", 0.5208, 0.1073, 0.1171], ["Mo", 0.0216, 0.7739, 0.0545], ["S", 0.6863, 0.4395, 0.9929], ["S", 0.6872, 0.4402, 0.1162], ["Mo", 0.0201, 0.274, 0.0556], ["S", 0.6884, 0.9415, 0.9933], ["S", 0.6862, 0.9391, 0.1173], ["O", 0.9649, 0.929, 0.8748], ["O", 0.8988, 0.186, 0.6026], ["O", 0.3291, 0.5719, 0.5992], ["O", 0.2943, 0.787, 0.5687], ["O", 0.926, 0.6502, 0.3271], ["Si", 0.5569, 0.7136, 0.4981], ["Y", 0.6328, 0.3717, 0.3893], ["O", 0.1142, 0.5689, 0.8049], ["O", 0.1514, 0.3799, 0.7051], ["O", 0.6487, 0.3566, 0.301], ["O", 0.5036, 0.9527, 0.4454], ["O", 0.5865, 0.6078, 0.5371], ["O", 0.2544, 0.7848, 0.3849], ["Si", 0.2343, 0.7273, 0.7959], ["O", 0.6544, 0.9465, 0.7837], ["Y", 0.1285, 0.2642, 0.3384], ["O", 0.7533, 0.1269, 0.8719], ["Y", 0.8142, 0.6892, 0.4993], ["Y", 0.4199, 0.2386, 0.287], ["Si", 0.4738, 0.3682, 0.6843], ["O", 0.5423, 0.0698, 0.5412], ["O", 0.6793, 0.6221, 0.342], ["O", 0.8096, 0.1068, 0.2137], ["O", 0.1779, 0.1687, 0.2487], ["O", 0.9875, 0.954, 0.7715], ["Y", 0.8511, 0.022, 0.8253], ["O", 0.0209, 0.0676, 0.6799], ["O", 0.7909, 0.8068, 0.6981], ["Y", 0.7446, 0.2284, 0.2589], ["O", 0.2545, 0.9638, 0.4812], ["O", 0.7961, 0.7973, 0.2488], ["Y", 0.9256, 0.0247, 0.4342], ["O", 0.7645, 0.1146, 0.4953], ["Si", 0.6048, 0.0889, 0.4809], ["O", 0.2832, 0.8284, 0.8487], ["O", 0.464, 0.0382, 0.7754], ["Si", 0.7364, 0.2643, 0.8585], ["O", 0.9454, 0.3254, 0.3099], ["Si", 0.4023, 0.739, 0.5895], ["O", 0.5094, 0.517, 0.6575], ["O", 0.6315, 0.2328, 0.4542], ["Si", 0.9518, 0.9148, 0.7086], ["O", 0.9376, 0.2203, 0.4074], ["O", 0.8379, 0.447, 0.2207], ["O", 0.5016, 0.8051, 0.6436], ["O", 0.367, 0.738, 0.7617], ["O", 0.0504, 0.8486, 0.6845], ["O", 0.3573, 0.364, 0.3272], ["O", 0.6191, 0.121, 0.6567], ["Y", 0.0619, 0.3909, 0.6235], ["O", 0.7042, 0.8037, 0.4675], ["Y", 0.4285, 0.5549, 0.3786], ["Y", 0.5232, 0.9718, 0.8451], ["O", 0.2108, 0.4839, 0.3613], ["Y", 0.3926, 0.0916, 0.5882], ["O", 0.4775, 0.4103, 0.4277], ["Y", 0.0788, 0.5743, 0.3674], ["O", 0.3843, 0.2563, 0.6387], ["Si", 0.8131, 0.4845, 0.5765], ["O", 0.1648, 0.2977, 0.576], ["O", 0.2738, 0.168, 0.8287], ["O", 0.5281, 0.8047, 0.5442], ["Y", 0.3346, 0.1844, 0.4412], ["Y", 0.1508, 0.9534, 0.8284], ["Y", 0.1625, 0.2084, 0.7482], ["O", 0.9647, 0.4932, 0.5787], ["O", 0.7704, 0.3177, 0.7981], ["O", 0.1693, 0.8108, 0.7612], ["Y", 0.6917, 0.713, 0.6254], ["Si", 0.8382, 0.6844, 0.3701], ["Y", 0.529, 0.9463, 0.7164], ["O", 0.8037, 0.9033, 0.5845], ["O", 0.885, 0.8452, 0.3837], ["O", 0.8586, 0.3584, 0.6846], ["Si", 0.8527, 0.2529, 0.3629], ["O", 0.8487, 0.3858, 0.3908], ["Y", 0.7452, 0.566, 0.2612], ["Y", 0.4628, 0.9548, 0.3589], ["O", 0.8117, 0.5958, 0.4236], ["Y", 0.0229, 0.0782, 0.5913], ["O", 0.3157, 0.92, 0.6671], ["Y", 0.8893, 0.3719, 0.4755], ["O", 0.1582, 0.961, 0.5811], ["O", 0.0076, 0.9649, 0.5035], ["O", 0.4155, 0.6442, 0.4633], ["O", 0.4007, 0.3627, 0.7405], ["O", 0.5666, 0.1978, 0.8662], ["O", 0.7015, 0.126, 0.3443], ["Y", 0.0957, 0.7272, 0.6136], ["Y", 0.2743, 0.7604, 0.4687], ["Y", 0.3853, 0.3995, 0.5688], ["O", 0.5848, 0.79, 0.8721], ["O", 0.7725, 0.4706, 0.5155], ["Y", 0.7007, 0.0314, 0.5825], ["O", 0.8326, 0.3997, 0.8971], ["Si", 0.2118, 0.9206, 0.7108], ["O", 0.4925, 0.0651, 0.265], ["O", 0.3718, 0.2235, 0.53], ["Y", 0.4739, 0.2318, 0.7907], ["O", 0.158, 0.6113, 0.6657], ["O", 0.5272, 0.4303, 0.2255], ["Si", 0.6994, 0.2901, 0.666], ["Y", 0.9384, 0.0234, 0.232], ["Si", 0.1202, 0.9147, 0.5182], ["O", 0.037, 0.7453, 0.5207], ["O", 0.8345, 0.6331, 0.5997], ["O", 0.1389, 0.1487, 0.4089], ["O", 0.4315, 0.1523, 0.3671], ["O", 0.9237, 0.0554, 0.3136], ["O", 0.6003, 0.3337, 0.7035], ["O", 0.0835, 0.5542, 0.4534], ["Y", 0.9741, 0.3859, 0.7592], ["Y", 0.3277, 0.5864, 0.6942], ["O", 0.6884, 0.3517, 0.6081], ["O", 0.9958, 0.2168, 0.7924], ["Y", 0.7289, 0.8509, 0.3221], ["O", 0.2575, 0.0697, 0.7359], ["O", 0.5196, 0.7864, 0.3434], ["H", 0.221, 0.2427, 0.2227], ["H", 0.4732, 0.4732, 0.215], ["H", 0.9273, 0.4858, 0.2035], ["H", 0.4582, 0.9993, 0.2361], ["H", 0.9451, 0.9021, 0.9113], ["H", 0.915, 0.4727, 0.8798], ["H", 0.559, 0.7255, 0.9017], ["H", 0.5593, 0.7349, 0.84]]}, "definitions": "The barrier for holes is the channel's valence edge less the insulator's, and that for electrons is the insulator's conduction edge less the channel's. By our own rule, the glass's valence edge passes over one filled level for every 20 anions, which in oxides usually puts it 0.2 to 0.7 eV under the highest, and with nitrogen can put it further. Its conduction edge passes over up to as many empty levels that are spread over fewer than ten atoms.", "run_times": ["r²SCAN and HSE06 on the channel in our DFT code, 2 runs (3 to 12 atoms): 8 to 30 s each on 16 vCPUs (AMD EPYC, Intel Xeon).", "melt, quench and vibrations of the glass with PET-MAD, 6 runs (106 atoms): 1,943 to 2,225 s each on 4 vCPUs (AMD EPYC).", "r²SCAN relaxation of the glass in our DFT code, 6 runs (106 atoms): 108 to 1,017 s each on 16 vCPUs (AMD EPYC, Intel Xeon).", "levels of the glass in our DFT code, once with HSE06 and twice with dielectric-dependent PBE0, 6 runs (106 atoms): 289 to 596 s each on 16 vCPUs (AMD EPYC, Intel Xeon).", "melt and quench of the film with PET-MAD, 16 runs (126 atoms): 1,366 to 2,150 s each on 4 vCPUs (AMD EPYC).", "relaxation of the sheet on the film with PET-MAD and D3, 16 runs (162 atoms): 492 to 650 s each on 4 vCPUs (AMD EPYC).", "r²SCAN+rVV10 relaxation of the stack in our DFT code, 16 runs (162 atoms): 65 to 199 s each on 16 vCPUs (AMD EPYC, Intel Xeon)."]}